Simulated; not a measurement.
{"formula": "CoS", "space_group": "P4/m", "property": "electric field gradients and quadrupole couplings", "method": {"name": "r²SCAN", "program": "dft", "known_error": "In our tests on 74 crystals, none a known magnet or with a U, 83 quadrupole couplings lay typically 10% from the measured ones, but small ones can be far off, and in four salts with nearly degenerate d orbitals Fe's Mössbauer splittings were mostly 1.6 to 3 times too large."}, "notes": ["The gradients are for atoms at rest. Vzz is the tensor's principal value of largest size. A coupling is the size of eQVzz/h, for the isotope's tabulated quadrupole moment Q (Stone, IAEA, INDC(NDS)-0833, 2021). A site's number counts its element's sites in the structure's order.", "The gradients are those of the magnetic state, whose order, uneven filling of the orbitals or slight distortion can give a site a gradient or an asymmetry that the structure's symmetry forbids. Where it makes a site's atoms differ, the largest is given. An NQR line leaves out the hyperfine field of that order, which would split it.", "The remaining notes are on the crystal's structure and ground state.", "r²SCAN's large moments can open a gap in a chalcogenide or pnictide of Fe, Co or Ni that is really a metal, as FeSe is, though a real gap may also be over twice as wide.", "r²SCAN can choose the wrong magnetic order, or give one to a crystal that really has none."], "caution": "The crystal's structure or ground state is in some doubt; see the notes after the results.", "values": {"sites": {"Co1": {"Vzz_1e21_V_per_m2": 3.14, "asymmetry": 0.65, "Vzz_axis": "at 73° to its shortest bond (to S)", "isotope": "59Co", "quadrupole_coupling_size_MHz": 31.9, "highest_NQR_line_MHz": 6.53}, "Co2": {"Vzz_1e21_V_per_m2": 4.42, "asymmetry": 0.28, "Vzz_axis": "at 76° to its shortest bond (to S)", "isotope": "59Co", "quadrupole_coupling_size_MHz": 44.9, "highest_NQR_line_MHz": 9.54}, "S1": {"Vzz_1e21_V_per_m2": -0.71, "asymmetry": 0.19, "isotope": "33S", "quadrupole_coupling_size_MHz": 1.2, "highest_NQR_line_MHz": 0.603}, "S2": {"Vzz_1e21_V_per_m2": -2.7, "asymmetry": 0.62, "isotope": "33S", "quadrupole_coupling_size_MHz": 4.54, "highest_NQR_line_MHz": 2.41}}}, "structure": {"cell": {"a": 9.886, "c": 3.701}, "sites": [["Co", "4j", 0.0714, 0.3827, 0], ["Co", "4k", 0.1174, 0.714, 0.5], ["S", "4j", 0.1619, 0.59, 0], ["S", "4k", 0.1106, 0.2594, 0.5]], "relaxed_in": "r²SCAN", "starting_structure": "a calculated one from the Alexandria database"}, "ground_state": {"method": "r²SCAN", "program": "dft", "energy_above_hull_meV_per_atom": 147, "magnetic_order": "antiferromagnetic"}, "notes_on_the_results": {"notes": ["By Löwdin's projections, Co1's d orbitals hold 7.61 electrons, and dxy + dx²−y² − (dxz + dyz)/2 − dz² is +0.06, with z along the axis of Vzz; Co2's d orbitals hold 7.60 electrons, and dxy + dx²−y² − (dxz + dyz)/2 − dz² is +0.14, with z along the axis of Vzz. These counts move charge from anions to cations, so they compare only between sites with like neighbours, and to about 0.03 electron. A positive imbalance makes Vzz more positive, but uneven p orbitals, which aren't counted, often outweigh it.", "The remaining notes are on the crystal's structure and ground state.", "The crystal lies 147 meV per atom above another structure of this formula, one from our own calculations in space group F-43m.", "Another structure of this formula, one from the Materials Project in space group P6_3/mmc, lies 8 meV per atom below the crystal.", "In its magnetic order, a distortion shifts atoms by up to 0.04 Å, which is averaged out in the structure that is given."]}, "run_times": {"this_property": ["r²SCAN single point with electric field gradients (32 atoms, 81 k-points, spin-polarised): 2.4 min on 16 vCPUs (Intel Xeon).", "r²SCAN single point (32 atoms, 81 k-points, spin-polarised): 2.9 min on 16 vCPUs (Intel Xeon).", "Together these used 84 vCPU-minutes."]}}